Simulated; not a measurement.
{"material": "amorphous Ti₁O₁.₄₅N₀.₃₆ on monolayer WS₂", "family": "amorphous insulators on monolayer channels", "design": {"channel": "WS2", "host": "Ti", "guest": null, "share": 0.3, "nitrogen": 0.2}, "what": "one periodic stack of amorphous Ti₁O₁.₄₅N₀.₃₆ and monolayer WS₂, with two interfaces", "formula": "Ti42W12H8N16O64S24", "method": "A stack is periodic, with one perfect trigonal prismatic sheet of 12 formula units between the two faces of a film of the insulator. The film was melted and quenched alone by the learned potential PET-MAD, with every mass set to 25 u, and four hydrogens on each face, which extra anions balance (two H₂O in an oxide). Restraints kept it within 21 Å, the anions apart, and each hydrogen on an anion near its face. That potential, with D3's dispersion, laid the sheet on the film and set the stack's height. Then r²SCAN+rVV10 relaxed its atoms for up to about eight steps at Γ, and r²SCAN at one other k-point lined up the sheet and the film's middle by the potentials at their atoms. The insulator's edges are medians over 6 cells of the glass alone, which PET-MAD quenched and r²SCAN relaxed. They are from PBE0 with 1/ε∞ of exact exchange, in one snapshot of PET-MAD's zero-point and 300 K vibrations. The sheet is cut from the 2H crystal, as r²SCAN+rVV10 relaxes that. Its edges are the free sheet's in HSE06, each moved as spin–orbit coupling moves r²SCAN's. The code is our DFT code, but for the crystal, the spin–orbit shifts and the glass's ε∞, which are VASP's.", "check_against_measurements": {"summary": "This method failed its check, against 20 barriers for holes by photoemission on MoS₂ and WS₂ of one or more layers. A change of insulator was 1.31 eV off (root mean square), where 0.5 was allowed and predicting no change gives 1.28. The values were 1.0 eV off, and the worst, one each of TiO₂ and ZnO, 2.5 eV. Three changes of channel on silica were 0.95 eV off, against 0.57. Six conduction edges by internal photoemission were from 0.4 eV too low to 1.4 eV too high. These figures are from before hydrogen was tethered to the anions in the melt. The channel's gap, which the barrier for electrons subtracts, is unchecked, as are the density, the permittivity and the bonds.", "properties": {}}, "caveats": ["The barriers rest on the dipoles of the film's faces, which the potential and the assumed amount of hydrogen set, and the standard errors leave that out. The potential feels no long-range field, and nothing keeps a film unpolarised. So a stack's barriers are for the film's middle, between faces whose own can differ by 2 eV. An insulator that is grown on a sheet may meet it quite differently, and its screening of the sheet's gap isn't included.", "A stack has a gap if r²SCAN gives it over 0.3 eV at its one k-point. The others are averaged in, and the mean is unsound if they are the majority.", "By our own rule, a cell is partly crystallised if its cations' strongest Bragg peak is over half a perfect crystal's. Glassy ones have 0.15 to 0.4 of it, and some lie between.", "The hybrid's gaps of these glasses can miss those of real films by about 2 eV either way. Silica's is 9.9 eV against a measured 8.9 (Afanas'ev and Stesmans, 2000).", "The quick quench leaves defects in some films, such as molecules of water, or silicon with under four anions."], "this_stack": {"electron_barrier_ev": -0.107, "hole_barrier_ev": 1.454, "r2scan_gap_at_one_k_point_ev": 1.743}, "mean_of_all_stacks": {"electron_barrier_ev": -0.058, "hole_barrier_ev": 1.405, "percent_with_a_gap": 100.0}, "partly_crystallised": false, "strongest_bragg_peak_of_the_cations": 0.237, "closest_pair_across_without_hydrogen": {"atoms": "S–N", "angstrom": 3.0}, "hydrogens_on_no_anion": 0, "oxygens_with_two_or_more_hydrogens": 0, "quench_ps": 15.0, "structure_from_learned_potential": {"lattice_angstrom": [[10.97, 0.0, 0.0], [-5.485, 9.5, 0.0], [0.0, 0.0, 23.811]], "sites_fractional": [["W", 0.1637, 0.67, 0.0656], ["S", 0.8309, 0.3383, 0.0002], ["S", 0.8319, 0.3382, 0.1315], ["W", 0.3315, 0.0044, 0.0655], ["S", 0.9976, 0.6717, 0.0003], ["S", 0.9987, 0.6718, 0.1318], ["W", 0.1644, 0.1727, 0.0662], ["S", 0.8305, 0.8373, 0.0008], ["S", 0.8313, 0.8386, 0.132], ["W", 0.3309, 0.5041, 0.0661], ["S", 0.9977, 0.1709, 0.0005], ["S", 0.997, 0.1726, 0.1313], ["W", 0.499, 0.837, 0.0655], ["S", 0.1652, 0.5046, 0.9999], ["S", 0.1643, 0.5049, 0.1315], ["W", 0.4974, 0.3375, 0.0664], ["S", 0.1634, 0.0051, 0.001], ["S", 0.1646, 0.0057, 0.1304], ["W", 0.6642, 0.6705, 0.0665], ["S", 0.3311, 0.3375, 0.0005], ["S", 0.3305, 0.3378, 0.1321], ["W", 0.831, 0.0044, 0.0662], ["S", 0.4983, 0.6699, 0.0004], ["S", 0.4976, 0.6715, 0.1318], ["W", 0.6645, 0.1715, 0.0659], ["S", 0.3311, 0.8375, 0.0005], ["S", 0.333, 0.8363, 0.1298], ["W", 0.8315, 0.5047, 0.0662], ["S", 0.4973, 0.1709, 0.0003], ["S", 0.497, 0.1701, 0.1315], ["W", 0.997, 0.8371, 0.0662], ["S", 0.6643, 0.5041, 0.0009], ["S", 0.6647, 0.5042, 0.1321], ["W", 0.998, 0.3389, 0.0656], ["S", 0.6653, 0.0051, 0.0003], ["S", 0.6641, 0.0044, 0.1314], ["O", 0.7164, 0.2595, 0.3738], ["Ti", 0.1201, 0.5706, 0.4211], ["O", 0.1751, 0.1674, 0.714], ["O", 0.1137, 0.9093, 0.4369], ["Ti", 0.3288, 0.2692, 0.3472], ["Ti", 0.714, 0.8176, 0.6026], ["Ti", 0.3755, 0.1526, 0.5803], ["Ti", 0.3035, 0.7815, 0.7383], ["O", 0.94, 0.002, 0.7717], ["Ti", 0.8158, 0.1433, 0.7807], ["O", 0.9516, 0.6558, 0.6586], ["O", 0.7985, 0.8198, 0.5369], ["Ti", 0.7153, 0.2925, 0.5309], ["O", 0.5784, 0.8363, 0.4803], ["N", 0.304, 0.5795, 0.5593], ["O", 0.8362, 0.1287, 0.2901], ["Ti", 0.3587, 0.8606, 0.2852], ["O", 0.3582, 0.4484, 0.3298], ["O", 0.3879, 0.3102, 0.5478], ["N", 0.6451, 0.7383, 0.8003], ["N", 0.0346, 0.7785, 0.5404], ["O", 0.1117, 0.649, 0.7441], ["Ti", 0.704, 0.4304, 0.4074], ["N", 0.7619, 0.8028, 0.6817], ["O", 0.3193, 0.6076, 0.3947], ["Ti", 0.232, 0.5221, 0.3108], ["N", 0.3134, 0.076, 0.498], ["O", 0.4896, 0.5451, 0.4828], ["Ti", 0.3004, 0.9676, 0.4258], ["O", 0.0679, 0.5501, 0.5038], ["N", 0.1721, 0.9049, 0.7753], ["Ti", 0.1015, 0.8117, 0.6151], ["O", 0.0931, 0.5386, 0.3435], ["Ti", 0.3624, 0.3554, 0.6982], ["O", 0.4715, 0.9182, 0.7747], ["Ti", 0.2377, 0.6936, 0.5338], ["O", 0.8319, 0.4844, 0.5644], ["O", 0.8744, 0.0966, 0.4036], ["O", 0.2639, 0.9463, 0.8898], ["O", 0.5854, 0.7109, 0.3956], ["O", 0.8172, 0.2678, 0.5996], ["O", 0.324, 0.1785, 0.2848], ["Ti", 0.678, 0.1405, 0.307], ["O", 0.8341, 0.104, 0.7062], ["O", 0.5287, 0.0037, 0.2669], ["O", 0.2729, 0.7541, 0.4567], ["Ti", 0.9213, 0.9759, 0.689], ["N", 0.8349, 0.8373, 0.3215], ["Ti", 0.1393, 0.2307, 0.7832], ["Ti", 0.2493, 0.0315, 0.7129], ["O", 0.2812, 0.3225, 0.4298], ["O", 0.9925, 0.2652, 0.8009], ["O", 0.5826, 0.3086, 0.478], ["O", 0.2867, 0.3981, 0.7652], ["N", 0.2972, 0.9142, 0.6733], ["Ti", 0.6849, 0.6566, 0.7382], ["N", 0.6908, 0.2869, 0.2622], ["N", 0.2406, 0.9002, 0.2394], ["O", 0.347, 0.6617, 0.7941], ["O", 0.4789, 0.9879, 0.4516], ["O", 0.1215, 0.1795, 0.348], ["O", 0.0923, 0.8844, 0.3303], ["O", 0.0078, 0.6539, 0.4227], ["O", 0.1606, 0.6797, 0.6065], ["Ti", 0.4176, 0.4984, 0.5661], ["Ti", 0.4405, 0.5305, 0.4075], ["Ti", 0.1644, 0.0016, 0.273], ["N", 0.8458, 0.837, 0.4264], ["N", 0.0379, 0.3546, 0.4317], ["O", 0.1901, 0.1513, 0.8386], ["O", 0.7526, 0.5842, 0.4694], ["Ti", 0.4032, 0.2602, 0.4663], ["Ti", 0.4666, 0.823, 0.4124], ["N", 0.376, 0.7261, 0.6767], ["Ti", 0.8969, 0.4619, 0.6363], ["O", 0.7411, 0.3805, 0.6822], ["O", 0.5925, 0.0793, 0.6707], ["N", 0.3204, 0.4328, 0.6402], ["Ti", 0.1407, 0.9651, 0.8458], ["O", 0.1858, 0.0155, 0.5909], ["O", 0.3606, 0.142, 0.3941], ["Ti", 0.1096, 0.9759, 0.51], ["O", 0.4756, 0.8331, 0.8906], ["Ti", 0.0136, 0.7377, 0.7336], ["N", 0.7404, 0.1496, 0.4987], ["Ti", 0.02, 0.181, 0.2827], ["O", 0.5816, 0.6313, 0.5936], ["Ti", 0.7608, 0.9012, 0.3738], ["Ti", 0.5213, 0.8166, 0.8185], ["O", 0.4273, 0.1649, 0.7595], ["Ti", 0.7695, 0.1028, 0.6318], ["Ti", 0.0722, 0.2076, 0.4273], ["Ti", 0.9298, 0.6072, 0.4997], ["O", 0.4123, 0.2141, 0.6612], ["O", 0.6065, 0.9432, 0.3644], ["O", 0.3842, 0.8826, 0.5598], ["Ti", 0.2368, 0.5524, 0.6372], ["O", 0.1245, 0.3646, 0.2652], ["O", 0.7988, 0.5718, 0.3607], ["O", 0.0508, 0.904, 0.6823], ["O", 0.5448, 0.1566, 0.5666], ["O", 0.5477, 0.4827, 0.7184], ["O", 0.5197, 0.4033, 0.3903], ["O", 0.8263, 0.4015, 0.4613], ["O", 0.0612, 0.1078, 0.4918], ["O", 0.734, 0.995, 0.8352], ["O", 0.8936, 0.0267, 0.6182], ["O", 0.0456, 0.4416, 0.6563], ["O", 0.9535, 0.8737, 0.8694], ["O", 0.3393, 0.8739, 0.3613], ["Ti", 0.9343, 0.7705, 0.3761], ["Ti", 0.4452, 0.8947, 0.6349], ["Ti", 0.835, 0.2404, 0.4301], ["O", 0.8472, 0.6711, 0.7692], ["O", 0.0443, 0.0565, 0.241], ["Ti", 0.8219, 0.8844, 0.8254], ["Ti", 0.5719, 0.9808, 0.5172], ["O", 0.3327, 0.683, 0.2719], ["N", 0.629, 0.9334, 0.5955], ["O", 0.701, 0.2159, 0.7718], ["Ti", 0.6992, 0.7226, 0.4751], ["Ti", 0.5976, 0.2225, 0.7113], ["H", 0.7525, 0.3904, 0.2714], ["H", 0.6374, 0.2729, 0.2259], ["H", 0.2975, 0.9477, 0.2041], ["H", 0.8352, 0.8308, 0.279], ["H", 0.5458, 0.9018, 0.9156], ["H", 0.4349, 0.1333, 0.7965], ["H", 0.3208, 0.9017, 0.8862], ["H", 0.3216, 0.5634, 0.7855]]}, "structure_after_r2scan": {"lattice_angstrom": [[10.97, 0.0, 0.0], [-5.485, 9.5, 0.0], [0.0, 0.0, 23.811]], "sites_fractional": [["W", 0.1541, 0.6668, 0.0636], ["S", 0.821, 0.3346, 0.9977], ["S", 0.8222, 0.3347, 0.1297], ["W", 0.3213, 0.0005, 0.0636], ["S", 0.9878, 0.6678, 0.9976], ["S", 0.9884, 0.6678, 0.1298], ["W", 0.1545, 0.1686, 0.0639], ["S", 0.8203, 0.8336, 0.9983], ["S", 0.8217, 0.8344, 0.1302], ["W", 0.3216, 0.501, 0.064], ["S", 0.9881, 0.1676, 0.9976], ["S", 0.9879, 0.1691, 0.1297], ["W", 0.489, 0.8334, 0.0635], ["S", 0.1552, 0.5009, 0.9976], ["S", 0.1543, 0.5008, 0.1297], ["W", 0.4877, 0.334, 0.0641], ["S", 0.154, 0.0016, 0.9982], ["S", 0.1544, 0.0016, 0.1288], ["W", 0.6546, 0.6672, 0.0644], ["S", 0.3217, 0.3345, 0.998], ["S", 0.3212, 0.3344, 0.1302], ["W", 0.8222, 0.0012, 0.0641], ["S", 0.4886, 0.6663, 0.998], ["S", 0.488, 0.6674, 0.1302], ["W", 0.6549, 0.1683, 0.064], ["S", 0.3211, 0.8335, 0.9983], ["S", 0.3226, 0.8319, 0.1284], ["W", 0.8216, 0.5011, 0.0639], ["S", 0.4879, 0.1676, 0.9979], ["S", 0.4877, 0.167, 0.1299], ["W", 0.9875, 0.834, 0.0638], ["S", 0.6544, 0.5008, 0.9982], ["S", 0.6549, 0.5003, 0.1302], ["W", 0.988, 0.3346, 0.0635], ["S", 0.6563, 0.0022, 0.9985], ["S", 0.6551, 0.001, 0.1298], ["O", 0.7202, 0.26, 0.3748], ["Ti", 0.1257, 0.573, 0.4216], ["O", 0.1794, 0.1677, 0.7137], ["O", 0.1147, 0.9095, 0.4383], ["Ti", 0.3339, 0.2711, 0.3477], ["Ti", 0.7175, 0.8197, 0.6024], ["Ti", 0.3776, 0.1503, 0.579], ["Ti", 0.3094, 0.7755, 0.739], ["O", 0.9462, 0.9988, 0.7723], ["Ti", 0.8086, 0.1464, 0.7813], ["O", 0.9599, 0.6542, 0.6595], ["O", 0.8051, 0.8279, 0.5367], ["Ti", 0.7202, 0.2937, 0.5306], ["O", 0.5763, 0.836, 0.4814], ["N", 0.3089, 0.581, 0.5589], ["O", 0.8382, 0.1322, 0.2913], ["Ti", 0.358, 0.8613, 0.285], ["O", 0.3619, 0.4522, 0.3305], ["O", 0.3914, 0.3099, 0.5477], ["N", 0.6543, 0.7424, 0.8017], ["N", 0.0388, 0.7781, 0.5422], ["O", 0.1178, 0.6502, 0.7471], ["Ti", 0.7071, 0.428, 0.4071], ["N", 0.7616, 0.7939, 0.6816], ["O", 0.3268, 0.6142, 0.3964], ["Ti", 0.2357, 0.5234, 0.3093], ["N", 0.3163, 0.0769, 0.499], ["O", 0.4945, 0.5441, 0.4821], ["Ti", 0.3009, 0.9661, 0.4259], ["O", 0.0735, 0.5529, 0.505], ["N", 0.1662, 0.9068, 0.7775], ["Ti", 0.1065, 0.8123, 0.617], ["O", 0.0995, 0.5402, 0.3442], ["Ti", 0.365, 0.3544, 0.6984], ["O", 0.4768, 0.9164, 0.7738], ["Ti", 0.2426, 0.6964, 0.534], ["O", 0.8348, 0.4839, 0.5648], ["O", 0.882, 0.1015, 0.4039], ["O", 0.2781, 0.9643, 0.889], ["O", 0.5911, 0.714, 0.3959], ["O", 0.8189, 0.2651, 0.6002], ["O", 0.324, 0.1754, 0.2865], ["Ti", 0.6776, 0.1377, 0.3079], ["O", 0.8211, 0.089, 0.7094], ["O", 0.5307, 0.0001, 0.2675], ["O", 0.2752, 0.7583, 0.457], ["Ti", 0.9169, 0.9676, 0.6911], ["N", 0.8457, 0.8469, 0.3219], ["Ti", 0.137, 0.2301, 0.7821], ["Ti", 0.2472, 0.0288, 0.7159], ["O", 0.2863, 0.3253, 0.4299], ["O", 0.9899, 0.2642, 0.7982], ["O", 0.588, 0.314, 0.477], ["O", 0.286, 0.3974, 0.7632], ["N", 0.2973, 0.9106, 0.6758], ["Ti", 0.6876, 0.6528, 0.7403], ["N", 0.6811, 0.2823, 0.264], ["N", 0.2469, 0.9098, 0.2383], ["O", 0.3556, 0.6609, 0.7948], ["O", 0.4818, 0.9906, 0.4517], ["O", 0.1251, 0.1823, 0.3489], ["O", 0.0982, 0.8779, 0.3318], ["O", 0.0111, 0.6533, 0.4234], ["O", 0.1737, 0.686, 0.6074], ["Ti", 0.4229, 0.4991, 0.565], ["Ti", 0.4462, 0.5344, 0.4059], ["Ti", 0.162, 0.9999, 0.2752], ["N", 0.8471, 0.8388, 0.4274], ["N", 0.0438, 0.3579, 0.4329], ["O", 0.1893, 0.1575, 0.8392], ["O", 0.7596, 0.5889, 0.4711], ["Ti", 0.4064, 0.2628, 0.4662], ["Ti", 0.4706, 0.8254, 0.4131], ["N", 0.3806, 0.7221, 0.6771], ["Ti", 0.8959, 0.4586, 0.6365], ["O", 0.7392, 0.38, 0.6809], ["O", 0.5886, 0.0785, 0.6698], ["N", 0.3274, 0.4347, 0.6393], ["Ti", 0.1439, 0.9728, 0.848], ["O", 0.1892, 0.0155, 0.5918], ["O", 0.3598, 0.1418, 0.3952], ["Ti", 0.1123, 0.9776, 0.5114], ["O", 0.476, 0.8396, 0.8901], ["Ti", 0.0164, 0.7348, 0.7349], ["N", 0.7452, 0.1509, 0.4983], ["Ti", 0.0225, 0.1831, 0.2839], ["O", 0.5884, 0.632, 0.5905], ["Ti", 0.767, 0.9052, 0.3744], ["Ti", 0.528, 0.8198, 0.8196], ["O", 0.4247, 0.1615, 0.761], ["Ti", 0.7664, 0.0997, 0.634], ["Ti", 0.0785, 0.2109, 0.4282], ["Ti", 0.9338, 0.6083, 0.5006], ["O", 0.4184, 0.2144, 0.662], ["O", 0.6123, 0.9463, 0.3654], ["O", 0.3872, 0.888, 0.5599], ["Ti", 0.2395, 0.5506, 0.6368], ["O", 0.1274, 0.3656, 0.2648], ["O", 0.8013, 0.5747, 0.3621], ["O", 0.052, 0.9015, 0.6828], ["O", 0.5497, 0.158, 0.5645], ["O", 0.5495, 0.4792, 0.7204], ["O", 0.523, 0.4032, 0.3893], ["O", 0.8313, 0.4034, 0.4615], ["O", 0.0662, 0.1098, 0.4929], ["O", 0.7355, 0.9976, 0.8355], ["O", 0.8917, 0.0235, 0.621], ["O", 0.049, 0.4442, 0.6561], ["O", 0.9579, 0.8778, 0.872], ["O", 0.3451, 0.8772, 0.3617], ["Ti", 0.9378, 0.771, 0.3785], ["Ti", 0.4421, 0.8899, 0.6351], ["Ti", 0.8401, 0.2422, 0.4303], ["O", 0.8479, 0.6617, 0.769], ["O", 0.0467, 0.0595, 0.242], ["Ti", 0.828, 0.8914, 0.8278], ["Ti", 0.574, 0.9851, 0.5177], ["O", 0.3333, 0.6849, 0.2708], ["N", 0.629, 0.9326, 0.5963], ["O", 0.6955, 0.2182, 0.7711], ["Ti", 0.7008, 0.7218, 0.4768], ["Ti", 0.5908, 0.2226, 0.7091], ["H", 0.7423, 0.3867, 0.2719], ["H", 0.6141, 0.2643, 0.2317], ["H", 0.3078, 0.9695, 0.2056], ["H", 0.8489, 0.8416, 0.2794], ["H", 0.5447, 0.9021, 0.9173], ["H", 0.4389, 0.137, 0.7985], ["H", 0.3303, 0.9146, 0.8869], ["H", 0.3297, 0.5623, 0.7868]]}, "definitions": "The barrier for holes is the channel's valence edge less the insulator's, and that for electrons is the insulator's conduction edge less the channel's. By our own rule, the glass's valence edge passes over one filled level for every 20 anions, which in oxides usually puts it 0.2 to 0.7 eV under the highest, and with nitrogen can put it further. Its conduction edge passes over up to as many empty levels that are spread over fewer than ten atoms.", "run_times": ["r²SCAN and HSE06 on the channel in our DFT code, 2 runs (3 to 12 atoms): 22 to 28 s each on 16 vCPUs (AMD EPYC, Intel Xeon).", "melt, quench and vibrations of the glass with PET-MAD, 6 runs (107 atoms): 2,569 to 3,257 s each on 4 vCPUs (AMD EPYC).", "r²SCAN relaxation of the glass in our DFT code, 6 runs (107 atoms): 249 to 757 s each on 16 vCPUs (AMD EPYC).", "levels of the glass in our DFT code, once with HSE06 and twice with dielectric-dependent PBE0, 6 runs (107 atoms): 299 to 1,063 s each on 16 vCPUs (AMD EPYC, Intel Xeon).", "melt and quench of the film with PET-MAD, 16 runs (130 atoms): 1,856 to 2,684 s each on 4 vCPUs (AMD EPYC).", "relaxation of the sheet on the film with PET-MAD and D3, 16 runs (166 atoms): 508 to 703 s each on 4 vCPUs (AMD EPYC).", "r²SCAN+rVV10 relaxation of the stack in our DFT code, 16 runs (166 atoms): 76 to 157 s each on 16 vCPUs (AMD EPYC, Intel Xeon)."]}